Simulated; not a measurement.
{"formula": "K2SrMnCl6", "space_group": "P2_1/c", "property": "magnetic ground state among collinear orders", "method": {"name": "r²SCAN+U+rVV10 (U = 1.7 eV on Mn)", "program": "dft", "known_error": "On oxides and halides with a U in our tests, it told rightly whether a magnet has a net moment or is an antiferromagnet in 158 of 184, missed measured ordered moments by 0.3 μB on average, and gave an order to 10 of 11 that really have none. Its competing phases and elements may have used any of our builds. Put on one zero, their energies agreed within 0.13 meV per atom in nine of ten, but about one magnetic run in fifty ended in another state."}, "notes": ["The moments are spins alone, and a site's is that within a sphere whose radius is about 0.4 of its atom's shortest bond.", "In our tests on five chlorides and bromides, the gap in r²SCAN with a U was up to 1.5 eV too narrow."], "caution": "Some of these results are doubtful; see the notes after them.", "structure": {"cell": {"a": 7.099, "b": 7.518, "c": 12.438, "beta": 124.12}, "sites": [["K", "4e", 0.279, 0.0765, 0.7527], ["Sr", "2a", 0, 0, 0], ["Mn", "2d", 0.5, 0, 0.5], ["Cl", "4e", 0.1613, 0.0285, 0.2666], ["Cl", "4e", 0.2587, 0.6821, 0.0521], ["Cl", "4e", 0.3798, 0.2111, 0.0552]], "relaxed_in": "r²SCAN+U+rVV10 (U = 1.7 eV on Mn)", "starting_structure": "a calculated one from the Alexandria database"}, "values": {"magnetic_order": "antiferromagnetic", "kind_of_order_is_decided_in_this_method": false, "net_moment_μB_per_formula_unit": 0.0, "site_moments_μB": {"Mn": [4.5, -4.5]}, "list_of_orders": [{"order": "spins opposed in all of the Mn–Mn pairs at 7.10 Å and all at 7.27 Å", "energy_meV_per_magnetic_atom": -0.2}, {"order": "spins opposed in none of the Mn–Mn pairs at 7.10 Å and half at 7.27 Å", "energy_meV_per_magnetic_atom": -0.2}, {"order": "spins opposed in all of the Mn–Mn pairs at 7.10 Å and none at 7.27 Å", "energy_meV_per_magnetic_atom": -0.2}, {"order": "spins opposed in all of the Mn–Mn pairs at 7.10 Å and half at 7.27 Å", "energy_meV_per_magnetic_atom": -0.1}, {"order": "the ground state's order (spins opposed in none of the Mn–Mn pairs at 7.10 Å and all at 7.27 Å)", "energy_meV_per_magnetic_atom": -0.1}, {"order": "parallel spins", "energy_meV_per_magnetic_atom": 0}]}, "ground_state": {"method": "r²SCAN+U+rVV10", "program": "dft", "energy_above_hull_meV_per_atom": 31}, "notes_on_the_results": {"notes": ["By their coarse meshes of k-points, the list's energies can be several meV off.", "The magnetic order is undecided, since the lowest states are too close to rank with confidence. One of them has a net moment of 5.0 μB per formula unit, and the values are for another. Spins are parallel out to 7.10 Å, and opposed in all of the Mn–Mn pairs at 7.27 Å and in all at 7.33 Å. The spins form alternating (001) layers, 5.1 Å apart. With its spins parallel, the net moment is 5.00 μB per formula unit, which counts the spin outside the spheres too. The spins lie 7.1 Å or more apart and hardly couple, so they would be paramagnetic at all but the lowest temperatures.", "This is the lowest state found from six collinear starts. The list's distances and energies, per Mn, are from rougher runs with fewer k-points, on the structure relaxed from parallel spins. With the full k-points, and relaxed only where that promised a gain, this state lies 0.1 meV per Mn below parallel spins. Relaxing this order promised next to no gain, so its structure is the one to which the parallel start relaxed. The order that is lowest in the list has no final run to set against this one, so the pattern of the opposed spins is in doubt. In the rougher runs, an opposed order at −0.2 meV per Mn has a gap in r²SCAN+U+rVV10 that is 0.17 eV wider than parallel spins'."]}}